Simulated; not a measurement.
{"formula": "Sc3CoC4", "space_group": "Immm", "property": "surface energy and work function", "of": {"face": "(1 0 1)", "terminations": ["Sc, with Sc at 0.62 Å and 2 C at 1.24 Å beneath it as cut", "Sc, with 2 C at 0.62 Å beneath it as cut"]}, "method": {"name": "r²SCAN on a slab", "program": "dft"}, "notes": ["Those differ slightly, which adds to the error of any difference between the runs, and can by itself fail a check.", "The slab's two sides differ, so its energy and stress are their means, and any pair of numbers is in the order of the terminations.", "The slab is bare and stoichiometric. A learned potential (PET-OMat) chose its cut and starting positions, from which r²SCAN relaxed it, with its middle held."], "caution": "Some of these results are doubtful; see the notes after them.", "structure": {"cell": {"a": 3.429, "b": 4.324, "c": 11.922}, "sites": [["Sc", "2a", 0, 0, 0], ["Sc", "4j", 0.5, 0, 0.3118], ["Co", "2c", 0.5, 0.5, 0], ["C", "8l", 0, 0.3324, 0.3764]], "relaxed_in": "r²SCAN", "starting_structure": "a measured one from the Crystallography Open Database", "slab": {"atoms": 64, "thickness_A": 13.2, "surface_cell": {"a": 6.57, "b": 8.65, "gamma": 70.8}}}, "values": {"mean_surface_energy_J_per_m2": null, "work_function_eV": null}, "ground_state": {"method": "r²SCAN", "program": "dft", "energy_above_hull_meV_per_atom": 0, "magnetic_order": "antiferromagnetic"}, "notes_on_the_results": {"notes": ["The slab, or the cell that it's set against, may not have kept the crystal's state of spins and orbitals. So its figures are unreliable, and none is given as a value.", "The cut breaks 29.8 Sc–C (2.37 Å), 26.1 Sc–Sc (3.12 to 3.43 Å) and 14.9 Sc–Co (2.76 to 2.82 Å) bonds per nm², for the two new faces together.", "The remaining notes are on the crystal's structure and ground state.", "DFT often gives a metal weak moments that the real one lacks, so this one's may not be real."], "on_the_method": {"known_error": "None applies, since it gives no value."}}, "run_times": {"this_property": ["The learned potential PET-OMat, first guess at the structure, which DFT may not use (16 atoms): 7 s on 4 vCPUs (AMD EPYC).", "The learned potential PET-OMat, screening and relaxations of candidate slabs, 4 runs (at most 96 atoms): from 55 s (1 face) to 7.6 min (14 faces) on 16 vCPUs (AMD EPYC), summing to 12 min.", "r²SCAN relaxation in a fixed cell (32 atoms, 49 k-points, spin-polarised, cell with vacuum, 5 steps): 6 s on one H100 GPU.", "r²SCAN relaxation in a fixed cell, 4 runs (64 atoms, 30 k-points, spin-polarised, cell with vacuum): from 12 min (7 steps) to 15 min (6 steps) on 16 vCPUs (AMD EPYC), summing to 54 min.", "r²SCAN single point, 2 runs (spin-polarised): 6 s (32 atoms, 100 k-points, cell with vacuum) and 6 s (16 atoms, 1,100 k-points) on one H100 GPU.", "r²SCAN single point, 4 runs (spin-polarised): from 1.9 min (16 atoms, 1,260 k-points) to 14 min (64 atoms, 63 k-points, cell with vacuum) on 16 vCPUs (AMD EPYC), summing to 30 min.", "r²SCAN relaxation in a fixed cell, with its SCF unconverged (96 atoms, 20 k-points, spin-polarised, cell with vacuum): 27 min on 16 vCPUs (AMD EPYC).", "r²SCAN relaxation in a fixed cell (96 atoms, 20 k-points, spin-polarised, cell with vacuum, 6 steps): 15 min on one H100 GPU.", "r²SCAN single point, with its SCF unconverged (96 atoms, 35 k-points, spin-polarised, cell with vacuum): 61 min on 16 vCPUs (Intel Xeon).", "r²SCAN single point (96 atoms, 35 k-points, spin-polarised, cell with vacuum): 6.9 min on one H100 GPU.", "Together these used 49 vCPU-hours and 22 min of an H100.", "These runs were for 4 cuts of its faces together."]}}